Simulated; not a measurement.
{"formula": "Rb2Li14Pb3O14", "space_group": "Immm", "property": "infrared spectrum", "method": {"name": "r²SCAN, from the harmonic vibrations at Γ and the Born charges", "program": "dft", "known_error": "In our tests of r²SCAN on 200 measured infrared and Raman lines of 41 crystals, half of the frequencies were within 1.6% and nine in ten within 7%, soft ones worst, but no intensity was compared with a measurement."}, "notes": ["By symmetry, the optical modes are 15Ag + 10B1g + 11B2g + 12B3g, seen in Raman spectra alone; 15B1u + 14B2u + 12B3u, seen in infrared spectra alone; and 7Au, seen in neither.", "Only a few kinds of bond are examined in naming a mode's motion, so it may also stretch others.", "The lines are at their harmonic, transverse frequencies. Stability away from Γ wasn't calculated. Intensities are areas, averaged over directions and for a mole of the formula as it's written. A relative one has the largest as 100, and is null where symmetry forbids the line. Brackets give the direction of the field that is absorbed. Only the main shares of the kinetic energy are given.", "The values leave out spin–orbit coupling.", "The remaining notes are on the crystal's structure and ground state.", "The gap in r²SCAN is typically 20 to 30% too narrow, by our tests."], "values": {"infrared_active_lines": 41, "strongest_line_cm-1": 542, "its_intensity_km_per_mol": 3051, "total_intensity_km_per_mol": 16974, "highest_polar_longitudinal_frequency_cm-1": 699, "lines": [{"frequency_cm-1": 48, "symmetry": "B1g", "relative_intensity": null, "raman_active": true, "kinetic_energy": "Rb 93%"}, {"frequency_cm-1": 59, "symmetry": "B3u (∥ a)", "relative_intensity": 1, "raman_active": false, "kinetic_energy": "Rb 84%"}, {"frequency_cm-1": 68, "symmetry": "B2g", "relative_intensity": null, "raman_active": true, "kinetic_energy": "Rb 90%"}, {"frequency_cm-1": 68, "symmetry": "B2u (∥ b)", "relative_intensity": 2, "raman_active": false, "kinetic_energy": "Rb 82%"}, {"frequency_cm-1": 85, "symmetry": "B1u (∥ c)", "relative_intensity": 4, "raman_active": false, "kinetic_energy": "Rb 81%"}, {"frequency_cm-1": 95, "symmetry": "B3g", "relative_intensity": null, "raman_active": true, "kinetic_energy": "Pb 81%"}, {"frequency_cm-1": 97, "symmetry": "B2u (∥ b)", "relative_intensity": 0, "raman_active": false, "kinetic_energy": "Pb 92%"}, {"frequency_cm-1": 99, "symmetry": "Ag", "relative_intensity": null, "raman_active": true, "kinetic_energy": "Rb 63%, Pb 35%"}, {"frequency_cm-1": 112, "symmetry": "B2g", "relative_intensity": null, "raman_active": true, "kinetic_energy": "Pb 80%"}, {"frequency_cm-1": 122, "symmetry": "Ag", "relative_intensity": null, "raman_active": true, "kinetic_energy": "Pb 57%, Rb 36%"}, {"frequency_cm-1": 122, "symmetry": "B3u (∥ a)", "relative_intensity": 0, "raman_active": false, "kinetic_energy": "Pb 89%"}, {"frequency_cm-1": 134, "symmetry": "B1g", "relative_intensity": null, "raman_active": true, "kinetic_energy": "O 51%, Li 43%"}, {"frequency_cm-1": 146, "symmetry": "B1u (∥ c)", "relative_intensity": 0, "raman_active": false, "kinetic_energy": "Pb 87%"}, {"frequency_cm-1": 158, "symmetry": "B3g", "relative_intensity": null, "raman_active": true, "kinetic_energy": "O 68%, Li 24%"}, {"frequency_cm-1": 182, "symmetry": "B1u (∥ c)", "relative_intensity": 34, "raman_active": false, "kinetic_energy": "O 52%, Pb 34%"}, {"frequency_cm-1": 193, "symmetry": "B3g", "relative_intensity": null, "raman_active": true, "kinetic_energy": "O 87%"}, {"frequency_cm-1": 199, "symmetry": "B2u (∥ b)", "relative_intensity": 2, "raman_active": false, "kinetic_energy": "O 70%, Li 26%"}, {"frequency_cm-1": 222, "symmetry": "B2g", "relative_intensity": null, "raman_active": true, "kinetic_energy": "O 79%, Li 21%"}, {"frequency_cm-1": 223, "symmetry": "B1g", "relative_intensity": null, "raman_active": true, "kinetic_energy": "O 52%, Li 48%", "motion": "stretches Li–O"}, {"frequency_cm-1": 228, "symmetry": "Ag", "relative_intensity": null, "raman_active": true, "kinetic_energy": "O 73%, Li 23%"}, {"frequency_cm-1": 229, "symmetry": "B3u (∥ a)", "relative_intensity": 3, "raman_active": false, "kinetic_energy": "O 72%, Li 18%"}, {"frequency_cm-1": 236, "symmetry": "Au", "relative_intensity": null, "raman_active": false, "kinetic_energy": "Li 64%, O 36%"}, {"frequency_cm-1": 237, "symmetry": "B2u (∥ b)", "relative_intensity": 1, "raman_active": false, "kinetic_energy": "Li 53%, O 32%"}, {"frequency_cm-1": 240, "symmetry": "B3g", "relative_intensity": null, "raman_active": true, "kinetic_energy": "Li 56%, O 40%"}, {"frequency_cm-1": 241, "symmetry": "B2u (∥ b)", "relative_intensity": 19, "raman_active": false, "kinetic_energy": "Li 57%, O 35%"}, {"frequency_cm-1": 250, "symmetry": "B3u (∥ a)", "relative_intensity": 3, "raman_active": false, "kinetic_energy": "Li 44%, O 39%, Pb 17%"}, {"frequency_cm-1": 250, "symmetry": "B2g", "relative_intensity": null, "raman_active": true, "kinetic_energy": "O 87%", "motion": "stretches Li–O"}, {"frequency_cm-1": 257, "symmetry": "B1u (∥ c)", "relative_intensity": 0, "raman_active": false, "kinetic_energy": "O 84%"}, {"frequency_cm-1": 258, "symmetry": "B1g", "relative_intensity": null, "raman_active": true, "kinetic_energy": "O 83%, Li 17%"}, {"frequency_cm-1": 269, "symmetry": "Au", "relative_intensity": null, "raman_active": false, "kinetic_energy": "Li 57%, O 43%"}, {"frequency_cm-1": 276, "symmetry": "B1u (∥ c)", "relative_intensity": 11, "raman_active": false, "kinetic_energy": "O 78%, Li 21%", "motion": "stretches Li–O"}, {"frequency_cm-1": 278, "symmetry": "B3g", "relative_intensity": null, "raman_active": true, "kinetic_energy": "Li 78%, O 22%", "motion": "stretches Li–O"}, {"frequency_cm-1": 279, "symmetry": "B2u (∥ b)", "relative_intensity": 3, "raman_active": false, "kinetic_energy": "O 80%, Li 19%"}, {"frequency_cm-1": 293, "symmetry": "Ag", "relative_intensity": null, "raman_active": true, "kinetic_energy": "O 92%"}, {"frequency_cm-1": 294, "symmetry": "B2g", "relative_intensity": null, "raman_active": true, "kinetic_energy": "O 55%, Li 45%"}, {"frequency_cm-1": 300, "symmetry": "Au", "relative_intensity": null, "raman_active": false, "kinetic_energy": "O 85%"}, {"frequency_cm-1": 306, "symmetry": "B1u (∥ c)", "relative_intensity": 38, "raman_active": false, "kinetic_energy": "Li 58%, O 42%"}, {"frequency_cm-1": 310, "symmetry": "B3g", "relative_intensity": null, "raman_active": true, "kinetic_energy": "O 60%, Li 40%"}, {"frequency_cm-1": 320, "symmetry": "B2u (∥ b)", "relative_intensity": 0, "raman_active": false, "kinetic_energy": "O 78%, Li 21%"}, {"frequency_cm-1": 320, "symmetry": "Ag", "relative_intensity": null, "raman_active": true, "kinetic_energy": "Li 62%, O 37%"}, {"frequency_cm-1": 327, "symmetry": "B3u (∥ a)", "relative_intensity": 5, "raman_active": false, "kinetic_energy": "Li 54%, O 42%"}, {"frequency_cm-1": 331, "symmetry": "B2g", "relative_intensity": null, "raman_active": true, "kinetic_energy": "O 73%, Li 27%"}, {"frequency_cm-1": 336, "symmetry": "B1u (∥ c)", "relative_intensity": 2, "raman_active": false, "kinetic_energy": "O 74%, Li 25%"}, {"frequency_cm-1": 348, "symmetry": "Au", "relative_intensity": null, "raman_active": false, "kinetic_energy": "O 96%"}, {"frequency_cm-1": 354, "symmetry": "Ag", "relative_intensity": null, "raman_active": true, "kinetic_energy": "O 55%, Li 45%"}, {"frequency_cm-1": 357, "symmetry": "B1g", "relative_intensity": null, "raman_active": true, "kinetic_energy": "O 79%, Li 21%"}, {"frequency_cm-1": 360, "symmetry": "B2u (∥ b)", "relative_intensity": 21, "raman_active": false, "kinetic_energy": "Li 64%, O 34%"}, {"frequency_cm-1": 377, "symmetry": "B1g", "relative_intensity": null, "raman_active": true, "kinetic_energy": "Li 68%, O 32%", "motion": "stretches Li–O"}, {"frequency_cm-1": 388, "symmetry": "Au", "relative_intensity": null, "raman_active": false, "kinetic_energy": "Li 86%", "motion": "stretches Li–O"}, {"frequency_cm-1": 391, "symmetry": "B3u (∥ a)", "relative_intensity": 29, "raman_active": false, "kinetic_energy": "O 77%, Li 23%", "motion": "stretches Li–O"}, {"frequency_cm-1": 405, "symmetry": "Ag", "relative_intensity": null, "raman_active": true, "kinetic_energy": "O 58%, Li 41%"}, {"frequency_cm-1": 406, "symmetry": "B2u (∥ b)", "relative_intensity": 13, "raman_active": false, "kinetic_energy": "Li 81%, O 18%", "motion": "stretches Li–O"}, {"frequency_cm-1": 412, "symmetry": "B3u (∥ a)", "relative_intensity": 7, "raman_active": false, "kinetic_energy": "O 51%, Li 48%"}, {"frequency_cm-1": 417, "symmetry": "B2g", "relative_intensity": null, "raman_active": true, "kinetic_energy": "O 76%, Li 22%"}, {"frequency_cm-1": 432, "symmetry": "B2g", "relative_intensity": null, "raman_active": true, "kinetic_energy": "Li 69%, O 28%"}, {"frequency_cm-1": 432, "symmetry": "B1u (∥ c)", "relative_intensity": 0, "raman_active": false, "kinetic_energy": "Li 62%, O 35%"}, {"frequency_cm-1": 435, "symmetry": "B3g", "relative_intensity": null, "raman_active": true, "kinetic_energy": "Li 85%", "motion": "stretches Li–O"}, {"frequency_cm-1": 443, "symmetry": "B2u (∥ b)", "relative_intensity": 4, "raman_active": false, "kinetic_energy": "O 69%, Li 28%"}, {"frequency_cm-1": 443, "symmetry": "Ag", "relative_intensity": null, "raman_active": true, "kinetic_energy": "Li 74%, O 25%"}, {"frequency_cm-1": 447, "symmetry": "B1g", "relative_intensity": null, "raman_active": true, "kinetic_energy": "O 58%, Li 42%", "motion": "stretches Li–O"}, {"frequency_cm-1": 463, "symmetry": "B1u (∥ c)", "relative_intensity": 55, "raman_active": false, "kinetic_energy": "O 61%, Li 39%"}, {"frequency_cm-1": 465, "symmetry": "B1g", "relative_intensity": null, "raman_active": true, "kinetic_energy": "Li 68%, O 32%", "motion": "stretches Li–O"}, {"frequency_cm-1": 466, "symmetry": "B3g", "relative_intensity": null, "raman_active": true, "kinetic_energy": "Li 78%, O 22%", "motion": "stretches Li–O"}, {"frequency_cm-1": 467, "symmetry": "Ag", "relative_intensity": null, "raman_active": true, "kinetic_energy": "O 71%, Li 29%"}, {"frequency_cm-1": 472, "symmetry": "B1u (∥ c)", "relative_intensity": 12, "raman_active": false, "kinetic_energy": "O 51%, Li 48%"}, {"frequency_cm-1": 486, "symmetry": "B2u (∥ b)", "relative_intensity": 34, "raman_active": false, "kinetic_energy": "Li 68%, O 30%", "motion": "stretches Li–O"}, {"frequency_cm-1": 499, "symmetry": "B3g", "relative_intensity": null, "raman_active": true, "kinetic_energy": "O 79%, Li 19%"}, {"frequency_cm-1": 500, "symmetry": "B1u (∥ c)", "relative_intensity": 22, "raman_active": false, "kinetic_energy": "Li 87%", "motion": "stretches Li–O"}, {"frequency_cm-1": 501, "symmetry": "Au", "relative_intensity": null, "raman_active": false, "kinetic_energy": "Li 85%, O 15%", "motion": "stretches Li–O"}, {"frequency_cm-1": 506, "symmetry": "B3u (∥ a)", "relative_intensity": 6, "raman_active": false, "kinetic_energy": "O 72%, Li 21%"}, {"frequency_cm-1": 508, "symmetry": "B3g", "relative_intensity": null, "raman_active": true, "kinetic_energy": "O 69%, Li 29%"}, {"frequency_cm-1": 515, "symmetry": "B2g", "relative_intensity": null, "raman_active": true, "kinetic_energy": "O 59%, Li 36%"}, {"frequency_cm-1": 516, "symmetry": "Ag", "relative_intensity": null, "raman_active": true, "kinetic_energy": "Li 53%, O 47%"}, {"frequency_cm-1": 516, "symmetry": "B3u (∥ a)", "relative_intensity": 31, "raman_active": false, "kinetic_energy": "O 55%, Li 41%", "motion": "stretches Li–O"}, {"frequency_cm-1": 520, "symmetry": "B1g", "relative_intensity": null, "raman_active": true, "kinetic_energy": "Li 93%", "motion": "stretches Li–O"}, {"frequency_cm-1": 520, "symmetry": "B1u (∥ c)", "relative_intensity": 0, "raman_active": false, "kinetic_energy": "O 76%, Li 23%"}, {"frequency_cm-1": 526, "symmetry": "Ag", "relative_intensity": null, "raman_active": true, "kinetic_energy": "O 58%, Li 42%"}, {"frequency_cm-1": 529, "symmetry": "Au", "relative_intensity": null, "raman_active": false, "kinetic_energy": "Li 90%", "motion": "stretches Li–O"}, {"frequency_cm-1": 531, "symmetry": "B2u (∥ b)", "relative_intensity": 30, "raman_active": false, "kinetic_energy": "O 60%, Li 39%", "motion": "stretches Li–O"}, {"frequency_cm-1": 542, "symmetry": "B3u (∥ a)", "relative_intensity": 100, "raman_active": false, "kinetic_energy": "Li 71%, O 29%", "motion": "stretches Li–O"}, {"frequency_cm-1": 545, "symmetry": "B2u (∥ b)", "relative_intensity": 48, "raman_active": false, "kinetic_energy": "Li 69%, O 30%", "motion": "stretches Li–O"}, {"frequency_cm-1": 551, "symmetry": "B2g", "relative_intensity": null, "raman_active": true, "kinetic_energy": "Li 89%", "motion": "stretches Li–O"}, {"frequency_cm-1": 553, "symmetry": "B3g", "relative_intensity": null, "raman_active": true, "kinetic_energy": "Li 78%, O 22%", "motion": "stretches Li–O"}, {"frequency_cm-1": 561, "symmetry": "B2u (∥ b)", "relative_intensity": 0, "raman_active": false, "kinetic_energy": "Li 63%, O 35%", "motion": "stretches Li–O"}, {"frequency_cm-1": 561, "symmetry": "B3u (∥ a)", "relative_intensity": 4, "raman_active": false, "kinetic_energy": "Li 75%, O 25%", "motion": "stretches Li–O"}, {"frequency_cm-1": 562, "symmetry": "B1g", "relative_intensity": null, "raman_active": true, "kinetic_energy": "Li 97%", "motion": "stretches Li–O"}, {"frequency_cm-1": 570, "symmetry": "Ag", "relative_intensity": null, "raman_active": true, "kinetic_energy": "O 55%, Li 45%", "motion": "stretches Li–O"}, {"frequency_cm-1": 571, "symmetry": "B1u (∥ c)", "relative_intensity": 4, "raman_active": false, "kinetic_energy": "Li 54%, O 46%", "motion": "stretches Li–O"}, {"frequency_cm-1": 582, "symmetry": "B3g", "relative_intensity": null, "raman_active": true, "kinetic_energy": "Li 90%", "motion": "stretches Li–O"}, {"frequency_cm-1": 588, "symmetry": "Ag", "relative_intensity": null, "raman_active": true, "kinetic_energy": "Li 91%", "motion": "stretches Li–O"}, {"frequency_cm-1": 591, "symmetry": "B2g", "relative_intensity": null, "raman_active": true, "kinetic_energy": "Li 77%, O 23%", "motion": "stretches Li–O"}, {"frequency_cm-1": 606, "symmetry": "B3u (∥ a)", "relative_intensity": 0, "raman_active": false, "kinetic_energy": "Li 92%", "motion": "stretches Li–O"}, {"frequency_cm-1": 620, "symmetry": "Ag", "relative_intensity": null, "raman_active": true, "kinetic_energy": "O 74%, Li 25%"}, {"frequency_cm-1": 631, "symmetry": "B1u (∥ c)", "relative_intensity": 1, "raman_active": false, "kinetic_energy": "Li 68%, O 32%", "motion": "stretches Li–O"}, {"frequency_cm-1": 667, "symmetry": "Ag", "relative_intensity": null, "raman_active": true, "kinetic_energy": "Li 60%, O 39%", "motion": "stretches Li–O"}, {"frequency_cm-1": 685, "symmetry": "B1u (∥ c)", "relative_intensity": 5, "raman_active": false, "kinetic_energy": "Li 74%, O 25%", "motion": "stretches Li–O"}]}, "structure": {"cell": {"a": 7.27, "b": 7.958, "c": 12.837}, "sites": [["Rb", "4e", 0.2671, 0, 0], ["Li", "4g", 0, 0.3421, 0], ["Li", "8l", 0, 0.3547, 0.2688], ["Li", "16o", 0.2273, 0.344, 0.1345], ["Pb", "2c", 0.5, 0.5, 0], ["Pb", "4i", 0, 0, 0.228], ["O", "4f", 0.2048, 0.5, 0], ["O", "8l", 0, 0.187, 0.3728], ["O", "8l", 0, 0.2184, 0.1289], ["O", "8m", 0.2915, 0, 0.2497]], "relaxed_in": "r²SCAN", "starting_structure": "a calculated one from the Materials Project"}, "ground_state": {"method": "r²SCAN", "program": "dft", "energy_above_hull_meV_per_atom": 0, "magnetic_order": "none"}, "notes_on_the_results": {"notes": ["The Born charges, as means over directions and each element's atoms, are 1.25 for Rb, 1.01 for Li, 3.52 for Pb and −1.94 for O. A line's dipole needn't follow from the mean Born charges, since their principal values run from 0.67 to 1.28 for Li, from 2.60 to 4.64 for Pb and from −2.54 to −1.50 for O."]}, "run_times": {"this_property": ["r²SCAN DFPT Γ-point phonons, permittivity and Born charges with their ground state (33 atoms, 48 k-points, further k-points of its own for the field's response): 89 s on 16 vCPUs (AMD EPYC)."]}}